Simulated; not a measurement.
{"formula": "V2Fe", "space_group": "I4/mmm", "property": "magnetic ground state among collinear orders", "method": {"name": "r²SCAN", "program": "dft", "known_error": "On metals of V to Ni other than oxides and halides in our tests, it told rightly whether a magnet has a net moment or is an antiferromagnet in 82 of 96, made strong magnets' net moments 14% too large on average, and gave moments to 13 of 22 that have no magnetic order. Its competing phases and elements may have used any of our builds. Put on one zero, their energies agreed within 0.13 meV per atom in nine of ten, but about one magnetic run in fifty ended in another state."}, "notes": ["The moments are spins alone, and a site's is that within a sphere whose radius is about 0.4 of its atom's shortest bond.", "r²SCAN puts the magnetic metals Cr, Fe and Co too low in energy beside many of their compounds, so one that has been made can seem unstable, most of all where that element is among its competing phases.", "Plain r²SCAN's moments in the antiferromagnetic metals that we tested were about right where the measured ones are large, but 1 to 2 μB too high where those are about 2 μB or less. Plain r²SCAN also gives moments, small or large, to many metals that have no magnetic order."], "caution": "Some of these results are doubtful; see the notes after them.", "values": {"magnetic_order": "antiferromagnetic", "kind_of_order_is_decided_in_this_method": true, "net_moment_μB_per_formula_unit": 0.0, "site_moments_μB": {"V": [1.19, -1.19], "Fe": [2.25, -2.25]}, "list_of_orders": [{"order": "spins opposed in all of the Fe–V pairs at 2.52 Å, half of the V–V pairs at 2.58 Å and none of the Fe–Fe pairs at 2.92 Å (0.7 to 1.1 μB on V)", "energy_meV_per_magnetic_atom": -7.7}, {"order": "the ground state's order (spins opposed in all of the Fe–V pairs at 2.52 Å, all of the V–V pairs at 2.58 Å and none of the Fe–Fe pairs at 2.92 Å)", "energy_meV_per_magnetic_atom": -5.6}, {"order": "parallel spins on Fe with V opposed (0.7 μB on V)", "energy_meV_per_magnetic_atom": 0}]}, "structure": {"cell": {"a": 2.962, "c": 8.769}, "sites": [["V", "4e", 0, 0, 0.3352], ["Fe", "2a", 0, 0, 0]], "relaxed_in": "r²SCAN", "starting_structure": "a guess, made by putting other elements into a structure that a learned potential had relaxed, and scaling its cell"}, "ground_state": {"method": "r²SCAN", "program": "dft", "energy_above_hull_meV_per_atom": 2}, "notes_on_the_results": {"notes": ["By their coarse meshes of k-points, the list's energies can be several meV off.", "Spins are opposed in all of the Fe–V pairs at 2.54 Å and in all of the V–V pairs at 2.57 Å. The spins form alternating (100) layers, 1.5 Å apart.", "This is the lowest state found from 17 collinear starts. The list's distances and energies, per V or Fe atom, are from rougher runs with fewer k-points, on the structure relaxed from parallel spins. With the two compared states relaxed and with the full k-points, this state lies 12.4 meV per V or Fe atom below the state whose large Fe spins are parallel. The order that is lowest in the list ends 1.0 meV per V or Fe atom above this one. The list leaves out further states, from +55 up."]}}